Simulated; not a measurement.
{"formula": "Ni4PtGa", "space_group": "Imma", "property": "magnetic ground state among collinear orders", "method": {"name": "r²SCAN", "program": "dft", "known_error": "On metals of V to Ni other than oxides and halides in our tests, it told rightly whether a magnet has a net moment or is an antiferromagnet in 82 of 96, made strong magnets' net moments 14% too large on average, and gave moments to 13 of 22 that have no magnetic order. Its competing phases and elements may have used any of our builds. Put on one zero, their energies agreed within 0.13 meV per atom in nine of ten, but about one magnetic run in fifty ended in another state."}, "notes": ["The moments are spins alone, and a site's is that within a sphere whose radius is about 0.4 of its atom's shortest bond.", "A label such as Ni1 counts that element's sites, in the structure's order.", "The values with spin–orbit coupling rest on a further run, with no atom moved and the spins started along c. All the others leave it out.", "Moments that are too large can reverse the polarisation's sign, as they do in iron.", "In our tests r²SCAN made most magnetic metals' net moments too large, a few by over half. A weak moment can be several times too large, and even a large one may not be real."], "caution": "Some of these results are doubtful; see the notes after them.", "values": {"magnetic_order": "ferromagnetic", "kind_of_order_is_decided_in_this_method": true, "net_moment_μB_per_formula_unit": 2.34, "magnetisation_T": 0.38, "site_moments_μB": {"Ni1": 0.36, "Ni2": 0.75, "Pt": 0.34}, "spin_polarisation_at_fermi_level_percent": -62, "with_spin_orbit": {"sizes_of_spin_moments_μB": {"Ni": {"from": 0.34, "to": 0.72}, "Pt": 0.32}, "net_spin_moment_μB_per_formula_unit": 2.22}, "without_it_on_the_same_k_points": {"sizes_of_spin_moments_μB": {"Ni": {"from": 0.35, "to": 0.74}, "Pt": 0.33}, "net_spin_moment_μB_per_formula_unit": 2.28}, "list_of_orders": [{"order": "parallel spins", "energy_meV_per_magnetic_atom": 0}, {"order": "spins opposed in none of the Ni2–Ni2 pairs at 2.63 Å, all of the Ni1–Ni1 pairs at 2.65 Å and none of the Ni2–Ni2 pairs at 2.76 Å", "energy_meV_per_magnetic_atom": 3.8}, {"order": "spins opposed in none of the Ni2–Ni2 pairs at 2.63 Å, all of the Ni1–Ni1 pairs at 2.65 Å and all of the Ni2–Ni2 pairs at 2.76 Å (no moment on Pt)", "energy_meV_per_magnetic_atom": 38}]}, "structure": {"cell": {"a": 4.184, "b": 15.613, "c": 4.388}, "sites": [["Ni", "8h", 0, 0.0837, 0.446], ["Ni", "8h", 0, 0.1618, 0.9318], ["Pt", "4e", 0, 0.25, 0.4451], ["Ga", "4a", 0, 0, 0]], "relaxed_in": "r²SCAN", "starting_structure": "a calculated one from the Alexandria database"}, "ground_state": {"method": "r²SCAN", "program": "dft", "energy_above_hull_meV_per_atom": 115}, "notes_on_the_results": {"notes": ["By their coarse meshes of k-points, the list's energies can be several meV off.", "The polarisation is averaged over about 0.1 eV, and is negative since it favours the minority spin.", "This is the lowest state found from 27 collinear starts. The list's distances and energies, per magnetic atom, are from rougher runs with fewer k-points, on the structure relaxed from parallel spins. With the two compared states relaxed and with the full k-points, the best other state lies 4.2 meV per magnetic atom higher. The list leaves out further states, from +55 up. The atoms that count as magnetic here are half of the Ni."]}}